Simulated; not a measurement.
{"formula": "NaZnP", "space_group": "P4/nmm", "property": "large polarons", "method": {"name": "r²SCAN, by Fröhlich's model and Feynman's solution of it, from the band masses, the Born charges and the vibrations at Γ", "program": "dft", "known_error": "In our tests on six simple semiconductors and halides, the electrons' coupling lay within 20% of the value that follows from measurements in five (listed by Devreese, arXiv:cond-mat/0004497) and was half of it in CuCl (whose measured phonon we took from memory), and holes, edges of d or f bands and compounds of Pb, Bi or Po weren't tested."}, "notes": ["Masses are in electron masses, at the polar phonons' energy from each band edge, and α is the Fröhlich coupling. The model leaves out short-range forces, which can trap a carrier whatever its α.", "The remaining notes are on the crystal's structure and ground state.", "A real form can lie above another if it is made at high pressure or temperature. DFT can also misrank two forms, as r²SCAN puts rutile above anatase, and hcp Co above bcc.", "The gap in r²SCAN is typically 20 to 30% too narrow, by our tests."], "caution": "Some of these results are doubtful; see the notes after them.", "values": {"electron_frohlich_coupling": 0.735, "electron_polaron_binding_meV": 26, "electron_polaron_mass_m_e": 0.32, "hole_frohlich_coupling": 1.03, "hole_polaron_binding_meV": 37, "hole_polaron_mass_m_e": 0.56, "mean_longitudinal_polar_phonon_meV": 36}, "structure": {"origin_choice": 2, "cell": {"a": 4.03, "c": 6.864}, "sites": [["Na", "2c", 0.25, 0.25, 0.3552], ["Zn", "2a", 0.75, 0.25, 0], ["P", "2c", 0.25, 0.25, 0.7886]], "relaxed_in": "r²SCAN", "starting_structure": "a calculated one from the Materials Project"}, "ground_state": {"method": "r²SCAN", "program": "dft", "energy_above_hull_meV_per_atom": 21, "magnetic_order": "none"}, "notes_on_the_results": {"notes": ["ε∞ is 7.87 and ε₀ is 15.7, and 1/ε∞ − 1/ε₀, as a mean over directions, is 0.0632. The longitudinal polar modes that screen most lie between 31 and 39 meV.", "Electrons, at Γ: the conductivity mass is 0.27, and α uses ⟨√m⟩² = 0.34. Summed over the polar modes, α is 0.73, and with a mean phonon of 35 meV the length √(ħ/2mω) is 17.9 Å. The polaron is bound by 26.1 meV, and its mass is 0.32. With the band's anisotropy, the coupling is taken to add to the polaron's mass as α = 0.94 would in a round band. By direction and band, the masses run from about 0.18 to 2.5 or more, so one mass stands for them only roughly.", "Holes, at Γ: the conductivity mass is 0.45, and α uses ⟨√m⟩² = 0.68, over 2 bands. Summed over the polar modes, α is 1.03, and with a mean phonon of 35 meV the length √(ħ/2mω) is 12.6 Å. The polaron is bound by 36.9 meV, and its mass is 0.56. With the band's anisotropy, the coupling is taken to add to the polaron's mass as α = 1.25 would in a round band. By direction and band, the masses run from about 0.12 to 5.1 or more, so one mass stands for them only roughly.", "With so narrow a calculated gap, ε∞ and a light band's mass can be far off, and the polarons' values with them.", "The remaining notes are on the crystal's structure and ground state.", "The crystal lies 21 meV per atom above another structure of this formula, one built by analogy with a form of KZnP, in space group P6_3/mmc."]}, "run_times": {"this_property": ["r²SCAN DFPT Γ-point phonons, permittivity and Born charges with their ground state (6 atoms, 192 k-points, 1,352-point k-mesh for the density and further k-points of its own for the field's response): 36 s on 16 vCPUs (Intel Xeon).", "r²SCAN single point with band energies, 3 runs (6 atoms, 96 k-points): from 3 s to 6 s (both of those: bands at 5 k-points) on 4 vCPUs, summing to 13 s.", "Together these used 10 vCPU-minutes."]}}